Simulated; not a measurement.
{"formula": "Mg2FeTaO6", "space_group": "P2_1/m", "property": "magnetic ground state among collinear orders", "method": {"name": "r²SCAN+U (U = 2.5 eV on Fe)", "program": "dft", "known_error": "On oxides and halides with a U in our tests, it told rightly whether a magnet has a net moment or is an antiferromagnet in 158 of 184, missed measured ordered moments by 0.3 μB on average, and gave an order to 10 of 11 that really have none. Its competing phases and elements may have used any of our builds. Put on one zero, their energies agreed within 0.13 meV per atom in nine of ten, but about one magnetic run in fifty ended in another state."}, "notes": ["The moments are spins alone, and a site's is that within a sphere whose radius is about 0.4 of its atom's shortest bond.", "A label such as O3 counts that element's sites, in the structure's order.", "The values with spin–orbit coupling rest on a further run, with no atom moved and the spins started along c. All the others leave it out.", "In our tests on oxides, the gap in r²SCAN with a U missed measured ones by 0.5 eV on average, and was about as often too wide as too narrow."], "caution": "Some of these results are doubtful; see the notes after them.", "values": {"magnetic_order": "antiferromagnetic", "kind_of_order_is_decided_in_this_method": true, "net_moment_μB_per_formula_unit": 0.0, "site_moments_μB": {"Fe": [4.01, -4.01], "O3": [0.07, -0.07], "O4": [0.07, -0.07]}, "with_spin_orbit": {"sizes_of_spin_moments_μB": {"Fe": 4.01}}, "without_it_on_the_same_k_points": {"sizes_of_spin_moments_μB": {"Fe": 4.01}}, "list_of_orders": [{"order": "the ground state's order (spins opposed in all of the Fe–Fe pairs at 3.77 Å, none at 5.15 Å, all at 5.35 Å and all at 7.40 Å)", "energy_meV_per_magnetic_atom": -70}, {"order": "spins opposed in all of the Fe–Fe pairs at 3.77 Å, all at 5.15 Å, none at 5.35 Å and all at 7.40 Å", "energy_meV_per_magnetic_atom": -68}, {"order": "spins opposed in all of the Fe–Fe pairs at 3.77 Å, half at 5.15 Å, half at 5.35 Å and all at 7.40 Å", "energy_meV_per_magnetic_atom": -66}, {"order": "spins opposed in all of the Fe–Fe pairs at 3.77 Å, half at 5.15 Å, half at 5.35 Å and none at 7.40 Å", "energy_meV_per_magnetic_atom": -65}, {"order": "parallel spins", "energy_meV_per_magnetic_atom": 0}]}, "structure": {"cell": {"a": 5.144, "b": 7.525, "c": 5.356, "beta": 90.27}, "sites": [["Mg", "2e", 0.0113, 0.25, 0.4338], ["Mg", "2e", 0.5022, 0.25, 0.9603], ["Fe", "2a", 0, 0, 0], ["Ta", "2d", 0.5, 0, 0.5], ["O", "2e", 0.6319, 0.25, 0.5634], ["O", "2e", 0.8759, 0.25, 0.0689], ["O", "4f", 0.1824, 0.0676, 0.6764], ["O", "4f", 0.3294, 0.0675, 0.1865]], "relaxed_in": "r²SCAN+U (U = 2.5 eV on Fe)", "starting_structure": "a calculated one from the Alexandria database"}, "ground_state": {"method": "r²SCAN+U", "program": "dft", "energy_above_hull_meV_per_atom": 101}, "notes_on_the_results": {"notes": ["By their coarse meshes of k-points, the list's energies can be several meV off.", "Spins are opposed in all of the Fe–Fe pairs at 3.76 Å and in none at 5.14 Å.", "This is the lowest state found from 15 collinear starts. The list's distances and energies, per Fe, are from rougher runs with fewer k-points, on the structure relaxed from parallel spins. With the two compared states relaxed and with the full k-points, this state lies 71 meV per Fe below parallel spins. The list leaves out further states, from −63 up."]}}